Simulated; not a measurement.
{"material": "amorphous Zn₀.₆Dy₀.₄O₀.₈₇N₀.₂₂ on Ge", "family": "amorphous insulators on silicon, germanium and other cubic channels", "design": {"channel": "Ge", "host": "Zn", "guest": "Dy", "share": 0.4, "nitrogen": 0.2}, "what": "one periodic stack of amorphous Zn₀.₆Dy₀.₄O₀.₈₇N₀.₂₂ and Ge(001), with two interfaces", "formula": "Dy28Zn42Ge88N18O73", "method": "A stack is periodic, with two abrupt interfaces on Ge(001), and has no native oxide, interlayer, hydrogen or fixed charge. The insulator has just enough extra anions to take the electrons of the faces' cut bonds. The insulator was melted and quenched between the faces by the learned potential PET-MAD, with every mass set to 25 u, under restraints that keep the channel whole, its back bonds free of anions, the anions apart and the film unpolarised. Then r²SCAN relaxed it for up to about eight steps at one k-point, with the channel's inner planes held, and lined up the two sides by the potentials at their atoms. The insulator's edges are medians over 6 cells of the glass alone, which PET-MAD quenched and r²SCAN relaxed. They are from PBE0 with 1/ε∞ of exact exchange, in one snapshot of PET-MAD's zero-point and 300 K vibrations. The channel's edges are HSE06's at r²SCAN's lattice, with the valence edge raised as spin–orbit coupling raises r²SCAN's. The code is our DFT code, but for the channel's lattice and spin–orbit shift and the glass's ε∞, which are VASP's.", "check_against_measurements": {"summary": "This method failed its check, against internal photoemission from one group on 12 channels and photoemission from seven groups on silicon. Between channels, a change in the insulator's conduction edge over the channel's valence edge was 0.68 eV off (root mean square), where 0.5 was allowed and predicting no change gives 0.70. A change of insulator was 0.69 eV off for electrons, against 0.64, and 0.87 for holes, against 0.92. Without silica, both were about twice as far off as predicting no change. Against internal photoemission, the conduction edges of insulators other than silica lay 0.5 eV too low on silicon, on average, and 0.5 eV too high on germanium. Barriers for holes were 0.7 eV too high on average, and Al₂O₃'s and HfO₂'s on silicon 0.9 to 2.3 eV too high. Nine of the alloy channels weren't compared, SiGe among them. The channel's gap, which the barrier for electrons subtracts, is unchecked, as are the density, the permittivity and the bonds.", "properties": {}}, "known_limit": "Where our DFT code holds a lanthanide's 4f shell in the core, it uses pslibrary's PAW files with an added f projector. That projector was set by agreement with VASP, so a repeat in VASP isn't wholly independent.", "caveats": ["The potential feels no long-range field, and it sets where the ions near the interface end up, and so the interface's dipole. Melting eight pairs again in r²SCAN moved their mean barriers by up to 0.7 eV, and the standard errors leave that out.", "A stack has a gap if r²SCAN gives it over 0.3 eV at its one k-point. The others are averaged in, and the mean is unsound if they are the majority.", "The learned potential treated Dy as Y. DFT has Dy with its 4f shell in the core, so the edges leave out any 4f levels.", "By our own rule, a cell is partly crystallised if its cations' strongest Bragg peak is over half a perfect crystal's. Glassy ones have 0.15 to 0.4 of it, and some lie between.", "The hybrid's gaps of these glasses can miss those of real films by about 2 eV either way. Silica's is 9.9 eV against a measured 8.9 (Afanas'ev and Stesmans, 2000)."], "this_stack": {"electron_barrier_ev": 1.188, "hole_barrier_ev": 1.328, "r2scan_gap_at_one_k_point_ev": 0.55}, "mean_of_all_stacks": {"electron_barrier_ev": 0.892, "hole_barrier_ev": 1.624, "percent_with_a_gap": 80.0}, "partly_crystallised": false, "strongest_bragg_peak_of_the_cations": 0.163, "mean_atom_of_the_channel_faces": {"bonds_to_insulator_anions": 1.938, "bonds_to_insulator_cations": 0.125, "bonds_along_the_face": 0.0, "share_with_under_four_bonds": 0.0}, "largest_force_left_ev_angstrom": 0.075, "quench_ps": 14.7, "structure_from_learned_potential": {"lattice_angstrom": [[11.361, 0.0, 0.0], [0.0, 11.361, 0.0], [0.0, 0.0, 33.775]], "sites_fractional": [["Ge", 0.9928, 0.9661, 0.419], ["Ge", 0.2595, 0.2774, 0.4281], ["Ge", 0.9518, 0.4654, 0.4262], ["Ge", 0.2705, 0.7734, 0.4182], ["Ge", 0.4823, 0.9881, 0.414], ["Ge", 0.7591, 0.247, 0.43], ["Ge", 0.478, 0.4864, 0.423], ["Ge", 0.7713, 0.7744, 0.4171], ["Ge", 0.1155, 0.3791, 0.3838], ["Ge", 0.3637, 0.1352, 0.38], ["Ge", 0.126, 0.866, 0.3744], ["Ge", 0.3737, 0.6243, 0.3783], ["Ge", 0.6278, 0.3667, 0.3844], ["Ge", 0.88, 0.1264, 0.3827], ["Ge", 0.6284, 0.8793, 0.3753], ["Ge", 0.8695, 0.617, 0.3794], ["Ge", 0.0022, 0.249, 0.3387], ["Ge", 0.2481, 0.002, 0.3367], ["Ge", 0.9962, 0.7413, 0.3363], ["Ge", 0.2453, 0.4987, 0.3383], ["Ge", 0.499, 0.2525, 0.3386], ["Ge", 0.7562, 0.0069, 0.3369], ["Ge", 0.5012, 0.748, 0.3365], ["Ge", 0.7438, 0.4945, 0.3382], ["Ge", 0.125, 0.125, 0.2943], ["Ge", 0.375, 0.375, 0.2943], ["Ge", 0.125, 0.625, 0.2943], ["Ge", 0.375, 0.875, 0.2943], ["Ge", 0.625, 0.125, 0.2943], ["Ge", 0.875, 0.375, 0.2943], ["Ge", 0.625, 0.625, 0.2943], ["Ge", 0.875, 0.875, 0.2943], ["Ge", 0.0, 0.0, 0.2523], ["Ge", 0.25, 0.25, 0.2523], ["Ge", 0.0, 0.5, 0.2523], ["Ge", 0.25, 0.75, 0.2523], ["Ge", 0.5, 0.0, 0.2523], ["Ge", 0.75, 0.25, 0.2523], ["Ge", 0.5, 0.5, 0.2523], ["Ge", 0.75, 0.75, 0.2523], ["Ge", 0.125, 0.375, 0.2102], ["Ge", 0.375, 0.125, 0.2102], ["Ge", 0.125, 0.875, 0.2102], ["Ge", 0.375, 0.625, 0.2102], ["Ge", 0.625, 0.375, 0.2102], ["Ge", 0.875, 0.125, 0.2102], ["Ge", 0.625, 0.875, 0.2102], ["Ge", 0.875, 0.625, 0.2102], ["Ge", 0.0, 0.25, 0.1682], ["Ge", 0.25, 0.0, 0.1682], ["Ge", 0.0, 0.75, 0.1682], ["Ge", 0.25, 0.5, 0.1682], ["Ge", 0.5, 0.25, 0.1682], ["Ge", 0.75, 0.0, 0.1682], ["Ge", 0.5, 0.75, 0.1682], ["Ge", 0.75, 0.5, 0.1682], ["Ge", 0.125, 0.125, 0.1261], ["Ge", 0.375, 0.375, 0.1261], ["Ge", 0.125, 0.625, 0.1261], ["Ge", 0.375, 0.875, 0.1261], ["Ge", 0.625, 0.125, 0.1261], ["Ge", 0.875, 0.375, 0.1261], ["Ge", 0.625, 0.625, 0.1261], ["Ge", 0.875, 0.875, 0.1261], ["Ge", 0.9997, 0.9993, 0.0799], ["Ge", 0.2499, 0.2557, 0.0849], ["Ge", 0.9966, 0.5022, 0.083], ["Ge", 0.2486, 0.7548, 0.0825], ["Ge", 0.4951, 0.0056, 0.0839], ["Ge", 0.7518, 0.2569, 0.0824], ["Ge", 0.4988, 0.5008, 0.0823], ["Ge", 0.7477, 0.7541, 0.0831], ["Ge", 0.1373, 0.3893, 0.0429], ["Ge", 0.3833, 0.1453, 0.0423], ["Ge", 0.1252, 0.8709, 0.0354], ["Ge", 0.378, 0.6345, 0.0407], ["Ge", 0.6457, 0.4006, 0.0394], ["Ge", 0.8777, 0.1374, 0.0379], ["Ge", 0.6195, 0.8826, 0.0422], ["Ge", 0.874, 0.6321, 0.0407], ["Ge", 0.0379, 0.2475, 0.0002], ["Ge", 0.2523, 0.0228, 0.0018], ["Ge", 0.0073, 0.7245, 0.9924], ["Ge", 0.227, 0.5414, 0.9975], ["Ge", 0.5346, 0.2588, 0.001], ["Ge", 0.7232, 0.0265, 0.0012], ["Ge", 0.5203, 0.7417, 0.9971], ["Ge", 0.7468, 0.5452, 0.9884], ["O", 0.716, 0.8456, 0.8862], ["O", 0.4237, 0.6263, 0.6258], ["N", 0.6649, 0.8137, 0.5884], ["O", 0.2745, 0.1311, 0.5966], ["Dy", 0.922, 0.4525, 0.7257], ["Dy", 0.0013, 0.0939, 0.8261], ["Zn", 0.2277, 0.5795, 0.872], ["N", 0.5967, 0.486, 0.8856], ["Dy", 0.5939, 0.1242, 0.8248], ["Zn", 0.6329, 0.864, 0.6423], ["Zn", 0.7472, 0.9511, 0.5759], ["Zn", 0.9098, 0.7668, 0.7407], ["O", 0.9139, 0.9236, 0.851], ["O", 0.6058, 0.1219, 0.9821], ["O", 0.6229, 0.3804, 0.629], ["Zn", 0.4174, 0.9171, 0.4879], ["N", 0.5434, 0.8826, 0.6914], ["O", 0.6032, 0.5767, 0.5493], ["Zn", 0.2138, 0.3743, 0.929], ["N", 0.2246, 0.2537, 0.482], ["O", 0.4305, 0.7614, 0.9542], ["O", 0.2807, 0.979, 0.5179], ["Zn", 0.2725, 0.5648, 0.6012], ["Dy", 0.7906, 0.0254, 0.8962], ["Zn", 0.4183, 0.0154, 0.7046], ["Zn", 0.9784, 0.2096, 0.6757], ["O", 0.939, 0.0428, 0.6837], ["Dy", 0.8557, 0.815, 0.5048], ["O", 0.4723, 0.4538, 0.7314], ["O", 0.9686, 0.2583, 0.734], ["Dy", 0.3731, 0.7912, 0.6667], ["O", 0.7091, 0.1, 0.7254], ["O", 0.0496, 0.3161, 0.9523], ["Zn", 0.4876, 0.5267, 0.8425], ["N", 0.0999, 0.6065, 0.9706], ["Zn", 0.7708, 0.015, 0.6798], ["O", 0.0125, 0.4168, 0.5478], ["Zn", 0.1609, 0.8643, 0.4962], ["O", 0.0356, 0.1537, 0.5319], ["O", 0.7515, 0.8226, 0.7544], ["Zn", 0.7732, 0.4276, 0.6491], ["N", 0.0409, 0.7854, 0.5274], ["Zn", 0.7445, 0.6571, 0.5797], ["O", 0.1443, 0.1692, 0.6751], ["Zn", 0.688, 0.0879, 0.4752], ["O", 0.1755, 0.1107, 0.8549], ["N", 0.8498, 0.365, 0.4517], ["O", 0.8353, 0.565, 0.6207], ["O", 0.7708, 0.2852, 0.5532], ["O", 0.6137, 0.3156, 0.7915], ["Zn", 0.7731, 0.3297, 0.8173], ["O", 0.1317, 0.1228, 0.9861], ["Dy", 0.6436, 0.4966, 0.7595], ["O", 0.8103, 0.8504, 0.6595], ["O", 0.107, 0.6835, 0.8496], ["Dy", 0.4644, 0.1278, 0.9226], ["O", 0.0905, 0.9934, 0.7803], ["O", 0.0688, 0.459, 0.6774], ["Zn", 0.3513, 0.6582, 0.4942], ["Dy", 0.4399, 0.7775, 0.8177], ["O", 0.737, 0.3805, 0.7048], ["O", 0.3858, 0.3663, 0.4388], ["N", 0.2759, 0.9473, 0.6877], ["O", 0.8289, 0.4686, 0.7831], ["O", 0.1191, 0.6458, 0.6169], ["O", 0.2517, 0.3345, 0.7418], ["Zn", 0.9895, 0.4891, 0.9446], ["Dy", 0.2276, 0.336, 0.6767], ["O", 0.4784, 0.7762, 0.5104], ["O", 0.8586, 0.6545, 0.8636], ["Dy", 0.497, 0.5004, 0.6666], ["O", 0.9123, 0.6332, 0.703], ["O", 0.0863, 0.5098, 0.7652], ["N", 0.1245, 0.4397, 0.8831], ["O", 0.3997, 0.1733, 0.8189], ["Dy", 0.8524, 0.4547, 0.5162], ["Dy", 0.293, 0.5374, 0.7577], ["O", 0.0728, 0.8082, 0.7244], ["N", 0.3811, 0.6558, 0.8743], ["N", 0.457, 0.3148, 0.554], ["Zn", 0.3145, 0.9835, 0.574], ["O", 0.3807, 0.8641, 0.605], ["Zn", 0.6049, 0.6561, 0.4967], ["Dy", 0.2456, 0.2959, 0.8476], ["Dy", 0.9975, 0.7862, 0.8905], ["Zn", 0.9907, 0.3185, 0.8804], ["Zn", 0.7959, 0.6765, 0.6644], ["O", 0.8399, 0.3867, 0.8658], ["O", 0.3391, 0.595, 0.548], ["Zn", 0.1026, 0.3268, 0.767], ["N", 0.8164, 0.481, 0.9449], ["O", 0.9444, 0.7223, 0.7947], ["O", 0.9584, 0.1458, 0.8923], ["Dy", 0.4834, 0.7342, 0.5734], ["O", 0.2908, 0.6151, 0.6947], ["O", 0.9987, 0.5246, 0.4725], ["O", 0.2792, 0.8733, 0.8353], ["Zn", 0.09, 0.7846, 0.5816], ["Dy", 0.4281, 0.2889, 0.7673], ["Zn", 0.9521, 0.9272, 0.6385], ["O", 0.5783, 0.9361, 0.8022], ["O", 0.8066, 0.1538, 0.809], ["Zn", 0.8032, 0.1995, 0.6099], ["Zn", 0.3202, 0.0337, 0.8385], ["O", 0.6465, 0.6124, 0.6946], ["Zn", 0.3528, 0.2833, 0.6009], ["O", 0.2162, 0.4035, 0.6108], ["Dy", 0.1036, 0.6534, 0.6844], ["O", 0.4735, 0.1584, 0.7227], ["O", 0.4875, 0.5522, 0.4708], ["Zn", 0.2205, 0.0388, 0.6425], ["N", 0.3736, 0.887, 0.432], ["Dy", 0.47, 0.5724, 0.9277], ["Zn", 0.7517, 0.5572, 0.89], ["Dy", 0.6035, 0.2359, 0.6827], ["Zn", 0.3644, 0.2765, 0.5115], ["Zn", 0.1666, 0.097, 0.4951], ["Zn", 0.1031, 0.317, 0.5178], ["N", 0.6392, 0.6591, 0.9688], ["N", 0.1005, 0.9324, 0.6115], ["O", 0.522, 0.3129, 0.9517], ["O", 0.2964, 0.233, 0.9093], ["Zn", 0.6147, 0.3178, 0.5749], ["O", 0.7698, 0.9604, 0.9571], ["Zn", 0.7382, 0.7861, 0.9396], ["Dy", 0.1389, 0.0942, 0.9176], ["N", 0.6419, 0.1541, 0.8863], ["Dy", 0.7781, 0.7942, 0.8246], ["O", 0.7195, 0.7232, 0.4637], ["O", 0.1354, 0.9023, 0.9119], ["O", 0.7727, 0.0035, 0.5165], ["Dy", 0.1058, 0.9999, 0.7173], ["N", 0.2194, 0.7185, 0.4656], ["O", 0.829, 0.6365, 0.5307], ["O", 0.9174, 0.7602, 0.9503], ["Dy", 0.6897, 0.3345, 0.9113], ["O", 0.5729, 0.633, 0.8004], ["O", 0.3174, 0.0104, 0.9539], ["N", 0.8869, 0.864, 0.4393], ["O", 0.6849, 0.1173, 0.6408], ["O", 0.4337, 0.986, 0.882], ["Dy", 0.0243, 0.462, 0.6112], ["O", 0.3573, 0.4334, 0.813], ["O", 0.4125, 0.3239, 0.6566], ["O", 0.0884, 0.9926, 0.4597], ["Dy", 0.1371, 0.803, 0.795], ["Zn", 0.4638, 0.48, 0.545], ["O", 0.3059, 0.7147, 0.7773], ["O", 0.5346, 0.0319, 0.4628], ["Zn", 0.6391, 0.9628, 0.75], ["Zn", 0.8313, 0.178, 0.7531], ["O", 0.0616, 0.2862, 0.819], ["Dy", 0.3216, 0.847, 0.9058], ["Zn", 0.0786, 0.6552, 0.4924], ["Zn", 0.8626, 0.1444, 0.5348], ["O", 0.8737, 0.0542, 0.5888], ["Zn", 0.6326, 0.7618, 0.7188], ["Dy", 0.9767, 0.5454, 0.8244], ["O", 0.3149, 0.479, 0.9587], ["Zn", 0.0582, 0.0538, 0.5763], ["O", 0.9065, 0.3108, 0.6359]]}, "structure_after_r2scan": {"lattice_angstrom": [[11.361, 0.0, 0.0], [0.0, 11.361, 0.0], [0.0, 0.0, 33.775]], "sites_fractional": [["Ge", 0.9908, 0.9596, 0.421], ["Ge", 0.2588, 0.2743, 0.4283], ["Ge", 0.9525, 0.4587, 0.4274], ["Ge", 0.2685, 0.7677, 0.4199], ["Ge", 0.4796, 0.9831, 0.4157], ["Ge", 0.7585, 0.2402, 0.4312], ["Ge", 0.4778, 0.482, 0.4229], ["Ge", 0.7695, 0.7706, 0.4185], ["Ge", 0.1147, 0.3755, 0.3837], ["Ge", 0.3637, 0.1319, 0.3807], ["Ge", 0.1257, 0.8642, 0.3745], ["Ge", 0.374, 0.622, 0.3777], ["Ge", 0.6286, 0.3624, 0.3837], ["Ge", 0.8791, 0.1222, 0.3824], ["Ge", 0.6275, 0.8766, 0.3764], ["Ge", 0.8694, 0.6138, 0.3806], ["Ge", 0.0004, 0.2464, 0.3386], ["Ge", 0.2478, 0.0007, 0.3371], ["Ge", 0.9947, 0.7395, 0.3367], ["Ge", 0.2442, 0.4972, 0.3383], ["Ge", 0.4972, 0.2505, 0.3386], ["Ge", 0.7544, 0.0036, 0.3371], ["Ge", 0.5005, 0.7479, 0.3367], ["Ge", 0.7438, 0.4934, 0.3383], ["Ge", 0.125, 0.125, 0.2943], ["Ge", 0.375, 0.375, 0.2943], ["Ge", 0.125, 0.625, 0.2943], ["Ge", 0.375, 0.875, 0.2943], ["Ge", 0.625, 0.125, 0.2943], ["Ge", 0.875, 0.375, 0.2943], ["Ge", 0.625, 0.625, 0.2943], ["Ge", 0.875, 0.875, 0.2943], ["Ge", 0.0, 0.0, 0.2523], ["Ge", 0.25, 0.25, 0.2523], ["Ge", 0.0, 0.5, 0.2523], ["Ge", 0.25, 0.75, 0.2523], ["Ge", 0.5, 0.0, 0.2523], ["Ge", 0.75, 0.25, 0.2523], ["Ge", 0.5, 0.5, 0.2523], ["Ge", 0.75, 0.75, 0.2523], ["Ge", 0.125, 0.375, 0.2102], ["Ge", 0.375, 0.125, 0.2102], ["Ge", 0.125, 0.875, 0.2102], ["Ge", 0.375, 0.625, 0.2102], ["Ge", 0.625, 0.375, 0.2102], ["Ge", 0.875, 0.125, 0.2102], ["Ge", 0.625, 0.875, 0.2102], ["Ge", 0.875, 0.625, 0.2102], ["Ge", 0.0, 0.25, 0.1682], ["Ge", 0.25, 0.0, 0.1682], ["Ge", 0.0, 0.75, 0.1682], ["Ge", 0.25, 0.5, 0.1682], ["Ge", 0.5, 0.25, 0.1682], ["Ge", 0.75, 0.0, 0.1682], ["Ge", 0.5, 0.75, 0.1682], ["Ge", 0.75, 0.5, 0.1682], ["Ge", 0.125, 0.125, 0.1261], ["Ge", 0.375, 0.375, 0.1261], ["Ge", 0.125, 0.625, 0.1261], ["Ge", 0.375, 0.875, 0.1261], ["Ge", 0.625, 0.125, 0.1261], ["Ge", 0.875, 0.375, 0.1261], ["Ge", 0.625, 0.625, 0.1261], ["Ge", 0.875, 0.875, 0.1261], ["Ge", 0.0004, 0.9977, 0.0806], ["Ge", 0.2513, 0.2532, 0.0855], ["Ge", 0.9975, 0.5008, 0.0838], ["Ge", 0.2489, 0.7532, 0.083], ["Ge", 0.496, 0.0043, 0.0844], ["Ge", 0.7527, 0.2554, 0.0829], ["Ge", 0.4999, 0.4987, 0.083], ["Ge", 0.7484, 0.7517, 0.0837], ["Ge", 0.136, 0.3845, 0.0439], ["Ge", 0.3818, 0.1409, 0.0424], ["Ge", 0.1238, 0.8671, 0.0359], ["Ge", 0.3771, 0.6298, 0.0418], ["Ge", 0.6458, 0.3973, 0.0397], ["Ge", 0.877, 0.1336, 0.0387], ["Ge", 0.6183, 0.8772, 0.0429], ["Ge", 0.8734, 0.6275, 0.0416], ["Ge", 0.0385, 0.2405, 0.0017], ["Ge", 0.2501, 0.0178, 0.0034], ["Ge", 0.0085, 0.7165, 0.9938], ["Ge", 0.2269, 0.534, 0.9993], ["Ge", 0.5347, 0.2519, 0.0029], ["Ge", 0.7238, 0.0202, 0.0031], ["Ge", 0.5204, 0.7344, 0.9982], ["Ge", 0.7508, 0.5381, 0.989], ["O", 0.7253, 0.8345, 0.8893], ["O", 0.4219, 0.6123, 0.6256], ["N", 0.6664, 0.8004, 0.5856], ["O", 0.2693, 0.1208, 0.5974], ["Dy", 0.9196, 0.4421, 0.726], ["Dy", 0.996, 0.087, 0.8258], ["Zn", 0.2219, 0.5739, 0.8741], ["N", 0.593, 0.477, 0.888], ["Dy", 0.5931, 0.1218, 0.8268], ["Zn", 0.6313, 0.8476, 0.6391], ["Zn", 0.7458, 0.9424, 0.5756], ["Zn", 0.9086, 0.7534, 0.7419], ["O", 0.9076, 0.9199, 0.8503], ["O", 0.6063, 0.1155, 0.985], ["O", 0.6209, 0.3714, 0.6303], ["Zn", 0.4151, 0.9061, 0.4897], ["N", 0.5369, 0.8653, 0.6859], ["O", 0.6025, 0.5614, 0.5497], ["Zn", 0.2108, 0.365, 0.9309], ["N", 0.2255, 0.2477, 0.4821], ["O", 0.4312, 0.7551, 0.9553], ["O", 0.2766, 0.9702, 0.5181], ["Zn", 0.2711, 0.5531, 0.6012], ["Dy", 0.7872, 0.0183, 0.8974], ["Zn", 0.424, 0.998, 0.7038], ["Zn", 0.9768, 0.1973, 0.6767], ["O", 0.9359, 0.0309, 0.6835], ["Dy", 0.8525, 0.805, 0.5065], ["O", 0.4693, 0.444, 0.7328], ["O", 0.9681, 0.2491, 0.7349], ["Dy", 0.3661, 0.7806, 0.6647], ["O", 0.7089, 0.0869, 0.7253], ["O", 0.0495, 0.3034, 0.9537], ["Zn", 0.4851, 0.5132, 0.844], ["N", 0.1007, 0.5992, 0.9731], ["Zn", 0.7669, 0.0015, 0.6792], ["O", 0.0119, 0.4078, 0.5491], ["Zn", 0.1564, 0.8542, 0.498], ["O", 0.0378, 0.1482, 0.5325], ["O", 0.7483, 0.8084, 0.7548], ["Zn", 0.7724, 0.4148, 0.6499], ["N", 0.0371, 0.7723, 0.5287], ["Zn", 0.7442, 0.6409, 0.5791], ["O", 0.1428, 0.1583, 0.6767], ["Zn", 0.687, 0.0781, 0.4754], ["O", 0.1714, 0.1041, 0.8552], ["N", 0.8503, 0.3572, 0.4521], ["O", 0.8339, 0.5537, 0.6215], ["O", 0.7721, 0.2755, 0.5543], ["O", 0.6103, 0.3101, 0.7924], ["Zn", 0.7714, 0.3252, 0.8172], ["O", 0.1274, 0.1129, 0.988], ["Dy", 0.6404, 0.4915, 0.76], ["O", 0.8076, 0.8391, 0.6588], ["O", 0.1022, 0.6786, 0.8517], ["Dy", 0.4594, 0.1218, 0.9243], ["O", 0.0882, 0.9837, 0.7815], ["O", 0.0683, 0.4491, 0.6788], ["Zn", 0.35, 0.6468, 0.4941], ["Dy", 0.4351, 0.7633, 0.8201], ["O", 0.7363, 0.3632, 0.7061], ["O", 0.3837, 0.3644, 0.4375], ["N", 0.2738, 0.9365, 0.6897], ["O", 0.8273, 0.463, 0.7836], ["O", 0.119, 0.6356, 0.6187], ["O", 0.2499, 0.3247, 0.7431], ["Zn", 0.9971, 0.4824, 0.9396], ["Dy", 0.2259, 0.3247, 0.6778], ["O", 0.4766, 0.7632, 0.5103], ["O", 0.8552, 0.6453, 0.8639], ["Dy", 0.4945, 0.4908, 0.6678], ["O", 0.9111, 0.6228, 0.7038], ["O", 0.0838, 0.5019, 0.7662], ["N", 0.1122, 0.4377, 0.888], ["O", 0.3979, 0.1674, 0.8209], ["Dy", 0.852, 0.4399, 0.5173], ["Dy", 0.2918, 0.5264, 0.7584], ["O", 0.0724, 0.7963, 0.7264], ["N", 0.3771, 0.6487, 0.8762], ["N", 0.4567, 0.3011, 0.5554], ["Zn", 0.3061, 0.9711, 0.5746], ["O", 0.376, 0.8492, 0.6034], ["Zn", 0.607, 0.6441, 0.4975], ["Dy", 0.2435, 0.2877, 0.8484], ["Dy", 0.9884, 0.7828, 0.8905], ["Zn", 0.9854, 0.3092, 0.8802], ["Zn", 0.794, 0.6649, 0.6652], ["O", 0.8344, 0.3792, 0.8669], ["O", 0.3377, 0.5821, 0.5478], ["Zn", 0.0996, 0.319, 0.7681], ["N", 0.8198, 0.4746, 0.9455], ["O", 0.9414, 0.7164, 0.7966], ["O", 0.9548, 0.1366, 0.8929], ["Dy", 0.4827, 0.7203, 0.573], ["O", 0.2907, 0.6026, 0.6959], ["O", 0.0051, 0.5069, 0.4744], ["O", 0.2769, 0.8651, 0.8366], ["Zn", 0.0876, 0.7745, 0.583], ["Dy", 0.4264, 0.2775, 0.7672], ["Zn", 0.9483, 0.9218, 0.6366], ["O", 0.5993, 0.9278, 0.8089], ["O", 0.8024, 0.1504, 0.808], ["Zn", 0.805, 0.1887, 0.6105], ["Zn", 0.3169, 0.026, 0.839], ["O", 0.6459, 0.6003, 0.6975], ["Zn", 0.3502, 0.2725, 0.6018], ["O", 0.2145, 0.3926, 0.6125], ["Dy", 0.1034, 0.6422, 0.6854], ["O", 0.473, 0.1435, 0.7239], ["O", 0.4885, 0.5436, 0.4709], ["Zn", 0.2207, 0.0289, 0.6441], ["N", 0.3729, 0.8796, 0.4332], ["Dy", 0.4662, 0.5656, 0.9291], ["Zn", 0.7499, 0.5477, 0.8905], ["Dy", 0.5989, 0.2237, 0.6818], ["Zn", 0.3645, 0.2637, 0.5126], ["Zn", 0.168, 0.0906, 0.4947], ["Zn", 0.1032, 0.3117, 0.5176], ["N", 0.64, 0.6511, 0.9711], ["N", 0.1016, 0.9243, 0.6117], ["O", 0.5216, 0.3051, 0.9538], ["O", 0.2928, 0.226, 0.9102], ["Zn", 0.6153, 0.3094, 0.5757], ["O", 0.769, 0.9548, 0.9588], ["Zn", 0.7392, 0.7761, 0.9424], ["Dy", 0.134, 0.088, 0.9182], ["N", 0.6382, 0.1471, 0.8886], ["Dy", 0.7733, 0.7867, 0.8258], ["O", 0.7175, 0.7177, 0.4645], ["O", 0.1291, 0.8968, 0.9128], ["O", 0.7716, 0.9962, 0.5169], ["Dy", 0.1015, 0.9876, 0.7181], ["N", 0.2162, 0.7102, 0.4667], ["O", 0.825, 0.6225, 0.529], ["O", 0.9193, 0.7531, 0.952], ["Dy", 0.6885, 0.3278, 0.9134], ["O", 0.568, 0.6212, 0.8028], ["O", 0.3137, 0.003, 0.9557], ["N", 0.884, 0.8596, 0.441], ["O", 0.6832, 0.1069, 0.6404], ["O", 0.4256, 0.9797, 0.8843], ["Dy", 0.0235, 0.4526, 0.6124], ["O", 0.3539, 0.4233, 0.8145], ["O", 0.4125, 0.3113, 0.6584], ["O", 0.0855, 0.984, 0.4617], ["Dy", 0.1346, 0.7945, 0.7961], ["Zn", 0.4616, 0.4667, 0.5449], ["O", 0.3017, 0.7025, 0.7802], ["O", 0.5312, 0.025, 0.4645], ["Zn", 0.6656, 0.9602, 0.7584], ["Zn", 0.8223, 0.1808, 0.7517], ["O", 0.059, 0.2832, 0.8211], ["Dy", 0.3156, 0.8409, 0.9073], ["Zn", 0.0771, 0.6422, 0.4942], ["Zn", 0.8658, 0.1331, 0.5351], ["O", 0.8747, 0.0431, 0.5894], ["Zn", 0.6288, 0.7591, 0.7171], ["Dy", 0.9735, 0.5384, 0.8248], ["O", 0.3133, 0.4698, 0.9604], ["Zn", 0.0652, 0.0497, 0.5768], ["O", 0.9067, 0.3008, 0.6371]]}, "definitions": "The barrier for holes is the channel's valence edge less the insulator's, and that for electrons is the insulator's conduction edge less the channel's. By our own rule, the glass's valence edge passes over one filled level for every 20 anions, which in oxides usually puts it 0.2 to 0.7 eV under the highest, and with nitrogen can put it further. Its conduction edge passes over up to as many empty levels that are spread over fewer than ten atoms.", "run_times": ["r²SCAN and HSE06 on the channel's crystal in our DFT code (8 atoms): 44 s on 16 vCPUs (Intel Xeon).", "melt, quench and vibrations of the glass with PET-MAD, 6 runs (115 atoms): 954 to 3,146 s each on 4 vCPUs (AMD EPYC, Intel Xeon).", "r²SCAN relaxation of the glass in our DFT code, 6 runs (115 atoms): 404 to 1,862 s each on 16 vCPUs (Intel Xeon).", "levels of the glass in our DFT code, once with HSE06 and twice with dielectric-dependent PBE0, 6 runs (115 atoms): 347 to 795 s each on 16 vCPUs (AMD EPYC, Intel Xeon).", "melt and quench of the insulator on the channel with PET-MAD, 10 runs (249 atoms): 669 to 1,585 s each on 16 vCPUs (AMD EPYC, Intel Xeon).", "r²SCAN relaxation of the stack in our DFT code, 10 runs (249 atoms): 342 to 769 s each on 16 vCPUs (AMD EPYC, Intel Xeon)."]}